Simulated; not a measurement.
{"formula": "SrMnNpO5", "space_group": "P-1", "property": "orbital make-up of the electronic states", "method": {"name": "r²SCAN+U (U = 1.7 eV on Mn and 1 eV on Np), with Löwdin's projections of the states", "program": "dft", "known_error": "We haven't tested it with a U on an f shell, and without a U another choice of orbitals often changes a share by 10 to 60% of itself, and typically moves a centre by 0.1 eV, or by 0.3 for an early metal's d and 0.7 for a metal's p."}, "notes": ["The DFT code projects the states on free atoms' orbitals, made orthogonal by Löwdin's method, and our own script averages over energy, so counts and shares are approximate.", "A shell's centre is the mean energy of the middle 80% of its filled states, over all its element's atoms, and its marks are the means around their 10% and 90% points. Its count includes its share of the bonds, so a formally empty shell has one too.", "What a shell has below the lowest energy that is counted, as in the 2s bands of N, O and F, is left out, so its count can be short.", "Energies are from the valence-band top, and states are counted down to −12 eV. A shell may have gaps between its marks, so its centre is a mean and needn't be a level. Weight in a distant band can pull a mark far out, and the centre too.", "The U lowers the filled states of the shell that it acts on and raises the empty ones, so these figures depend on its size.", "In reality the 5f states of Np are much changed by spin–orbit coupling and by correlation, which are left out, so their figures are only a rough guide.", "The shares of the highest filled and the lowest empty state are means over any states that are degenerate with them. Those within 0.3 eV can differ, since a flatter band nearby can outweigh that state.", "The rest of the states lies in shells that aren't named, such as most elements' outer s, or in no orbital, as between the atoms. Most metals' empty p shells aren't projected on, so their neighbours' counts and shares take in part of that weight.", "The empty d shell of Sr is projected on for the shares, and not for the counts.", "The d shells of Sr and Np are wide enough to take in part of the neighbours' states, so their weight in the filled states can be too high.", "The remaining notes are on the crystal's structure and ground state.", "The ground state's moments on neptunium are the spins alone, without the orbital moments that spin–orbit coupling brings. The real moments on neptunium, and their order, may be quite different, or they may vanish.", "In our tests on oxides, the gap in r²SCAN with a U missed measured ones by 0.5 eV on average, and was about as often too wide as too narrow.", "With spin–orbit coupling a gap in r²SCAN+U is usually too narrow, so it needn't be nearer the real one than the gap without.", "r²SCAN+U can choose the wrong magnetic order, or give one to a crystal that really has none."], "caution": "The crystal's structure or ground state is in some doubt; see the notes after the results.", "values": {"filled_shells": {"Mn 3d": {"electrons_per_atom": 5.1, "centre_eV": -2.7, "lower_mark_eV": -4.8, "upper_mark_eV": -0.6}, "Np 6d": {"electrons_per_atom": 1.7, "centre_eV": -4.37, "lower_mark_eV": -5.2, "upper_mark_eV": -2.8}, "Np 5f": {"electrons_per_atom": 3.6, "centre_eV": -2.38, "lower_mark_eV": -4.1, "upper_mark_eV": -1.1}, "O 2p": {"electrons_per_atom": 4.8, "centre_eV": -3.27, "lower_mark_eV": -4.9, "upper_mark_eV": -1.6}}, "shares_within_0.3_eV_of_the_valence_band_top_percent": {"O 2p": 44, "Mn 3d": 41, "Np 5f": 9, "Np 6d": 1, "Sr 4d": 1, "the rest": 5}, "shares_within_0.3_eV_of_the_conduction_band_bottom_percent": {"Np 5f": 84, "O 2p": 11, "Mn 3d": 1, "Sr 4d": 1, "the rest": 3}, "shares_of_the_highest_filled_state_percent": {"O 2p": 45, "Mn 3d": 36, "Np 5f": 14, "the rest": 5}, "shares_of_the_lowest_empty_state_percent": {"Np 5f": 86, "O 2p": 7, "the rest": 6}, "other_spins_edge_below_the_valence_band_top_eV": 1.52, "other_spins_edge_above_the_conduction_band_bottom_eV": 0.56, "top_and_bottom_have_opposite_spins": false}, "structure": {"cell": {"a": 5.71, "b": 6.22, "c": 7.91, "alpha": 106.21, "beta": 98.67, "gamma": 110.33}, "sites": [["Sr", "2i", 0.3497, 0.6785, 0.1918], ["Mn", "2i", 0.3333, 0.6942, 0.7418], ["Np", "1a", 0, 0, 0], ["Np", "1b", 0, 0, 0.5], ["O", "2i", 0.0718, 0.6943, 0.8904], ["O", "2i", 0.1336, 0.9731, 0.2509], ["O", "2i", 0.2716, 0.3459, 0.6185], ["O", "2i", 0.2746, 0.8926, 0.5931], ["O", "2i", 0.3763, 0.2422, 0.0376]], "relaxed_in": "r²SCAN+U (U = 1.7 eV on Mn and 1 eV on Np)", "starting_structure": "a calculated one from the Alexandria database"}, "ground_state": {"method": "r²SCAN+U", "program": "dft", "energy_above_hull_meV_per_atom": 85, "magnetic_order": "ferromagnetic"}, "notes_on_the_results": {"notes": ["The remaining notes are on the crystal's structure and ground state.", "The crystal's relaxation began in space group C2/c with 16 atoms in the primitive cell, and didn't keep that symmetry.", "The gap depends on the magnetic order: on the k-points of the final runs in r²SCAN+U, an order with opposed spins at +9.5 meV per Mn or Np atom has a gap about 0.4 eV wider than the given order's.", "The electrons with a U may settle in several states, and this is the lowest that a search found in this cell. An order of f orbitals can distort a crystal far more here than it really does."]}, "run_times": {"this_property": ["r²SCAN+U single point with density of states, 2 runs (32 atoms, 60 k-points, 480-point k-mesh for the density of states, spin-polarised): 7.2 to 12 min each on 16 vCPUs (Intel Xeon).", "Of these, the runs added for the analysis of the shells (methods run: r²SCAN+U) used 3.2 vCPU-hours.", "Of these, the runs added for the analysis of the band edges (methods run: r²SCAN+U) used 1.9 vCPU-hours.", "A calculation may also rest on runs that weren't added for it."]}}